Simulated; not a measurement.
{"formula": "MgZnSe2", "space_group": "Pmc2_1", "property": "point defect", "of": {"defect": "Li on Zn's site"}, "method": {"name": "DD-RSH-CAM supercell at one k-point, with the atoms held where r²SCAN+rVV10 left them after a search in PBEsol, and corrected for its size", "program": "VASP 6.6.1, with our DFT code for the band gap and the permittivities, and pydefect 0.10.1 for the correction", "known_error": "Four deep acceptors' levels were 0.4 to 1.2 eV deeper than measured."}, "notes": ["Charges from +1 to −1 were calculated, in a supercell of 48 atoms whose images lie 9.8 Å apart. There, at one mean-value k-point, away from Γ, VASP relaxed ten defect structures with PBEsol, and then, with r²SCAN+rVV10, the best at each charge that the defect held. A relaxation stops, often at its first step in the second functional, once it is predicted to gain under 4 meV more in the first or 8 meV in the second, and that gain is counted. One that runs out of steps may have up to 50 meV left. The size correction (after Kumagai and Oba) uses a static permittivity of 7.6 to 8.1 by axis.", "This Li has no valence electron left to give once the defect's charge is −1, so at +1 the further holes are on the host's atoms. Only the nearest neighbours are listed, so longer bonds may be left out.", "The remaining notes are on the crystal's structure and ground state.", "The gap in r²SCAN+rVV10 is typically 20 to 30% too narrow, by our tests."], "caution": "Some of these results are doubtful; see the notes after them.", "values": {"host_band_gap_eV": 3.8, "stable_charges": [1, 0, -1], "further_charges_may_be_stable": true, "transition_levels": [{"charges": "+1/0", "above_valence_band_eV": 0.59, "below_conduction_band_eV": 3.21}, {"charges": "0/-1", "above_valence_band_eV": 0.61, "below_conduction_band_eV": 3.19}]}, "structure": {"cell": {"a": 4.081, "b": 7.11, "c": 6.685}, "sites": [["Mg", "2a", 0, 0.1706, 0], ["Zn", "2b", 0.5, 0.3363, 0.4994], ["Se", "2a", 0, 0.1738, 0.3841], ["Se", "2b", 0.5, 0.3436, 0.8662]], "relaxed_in": "r²SCAN+rVV10", "starting_structure": "a calculated one from the Alexandria database"}, "ground_state": {"method": "r²SCAN+rVV10", "program": "our DFT code", "energy_above_hull_meV_per_atom": 27, "magnetic_order": "none"}, "notes_on_the_results": {"notes": ["VASP then ran DD-RSH-CAM on three of the defect's structures and on the perfect cell, with the atoms held. Those are the states that were stable in r²SCAN or might become so, and the hybrid hasn't tested any other charge. The valence-band top is the perfect cell's highest level, moved by r²SCAN's step from its k-point to the true top, and the gap of 3.8 eV is DD-RSH-CAM's by our DFT code. DD-RSH-CAM's share of exact exchange falls from 100% at short range to 19% at long range, which is the inverse of the crystal's electronic permittivity, and is half way between at 0.4 Å.", "As the Fermi level rises through the gap, the defect's charge goes from +1 to 0, then −1. (+1/0) lies 0.59 eV above the valence-band top and 3.21 eV below the conduction-band bottom. (0/−1) lies 0.61 eV above the valence-band top and 3.19 eV below the conduction-band bottom.", "Counting from the valence-band top, the study from r²SCAN+rVV10's energies, in HSE06's gap of 3.0 eV, has (0/−1) at 0.57 eV. That puts (0/−1) 2.43 eV below HSE06's conduction-band bottom. That study's energy at a charge of 0 isn't plain r²SCAN's, whose self-interaction tends to spread a carrier. The trapped hole's energy is taken from its orbital, as calculated in the same structure without that carrier.", "At a charge of −1, it has 4 Se at 2.50 Å, where Zn had 4 Se at 2.46 Å. At a charge of 0, with one unpaired electron and 60% of the atoms' spin on one Se, it has 4 Se at 2.45 to 2.95 Å, where Zn had 4 Se at 2.46 Å. At a charge of +1, it has 4 Se at 2.37 to 2.71 Å, where Zn had 4 Se at 2.46 Å, and lies 0.7 Å off the site, and one Se atom has moved 1.2 Å towards the defect's site, and two Se have formed a bond of 2.46 Å.", "With self-interaction taken out, the study in r²SCAN traps a hole 0.57 eV from the valence-band top, at a charge of 0. Methods can differ by half an eV or more on such a carrier, even on one structure.", "No starting structure put a second hole into the first one's distortion, so a state with two may lie lower than any here, which would deepen its level or add one.", "The charge 0 is stable by only 0.01 eV, which is within this method's error, so it may not be stable at all.", "Another form of this crystal is 3 meV per atom lower, so this one may be unstable to a distortion that this supercell can't hold."]}, "run_times": {"this_property": ["Our DFT code, r²SCAN DFPT permittivity and Born charges with their ground state (8 atoms, 90 k-points, further k-points of its own for the field's response): 32 s on 16 vCPUs (AMD EPYC).", "Our DFT code, RPA@r²SCAN dielectric matrix at one q-point with its ground state (8 atoms, 2 k-points, 809 empty bands, 150 eV screening cutoff): 14 s on 16 vCPUs (Intel Xeon).", "Our DFT code, DD-RSH-CAM single point (8 atoms, 54 k-points): 24 s on 16 vCPUs (AMD EPYC).", "Our DFT code, r²SCAN single point, 2 runs (8 atoms): 7 s (54 k-points) and 10 s (192 k-points) on 4 vCPUs (AMD EPYC).", "Our DFT code, r²SCAN single point with band energies, 2 runs (8 atoms, 54 k-points): 8 s (bands at 4 k-points) and 16 s (bands at 78 k-points) on 4 vCPUs (AMD EPYC).", "Our DFT code, HSE06 single point (8 atoms, 54 k-points): 43 s on 16 vCPUs (Intel Xeon).", "Our DFT code, r²SCAN single point with band energies (8 atoms, 108 k-points, bands at 4 k-points): 7 s on 4 vCPUs (AMD EPYC).", "Our DFT code, r²SCAN DFPT Γ-point phonons, permittivity and Born charges with their ground state (8 atoms, 90 k-points, further k-points of its own for the field's response): 95 s on 16 vCPUs (Intel Xeon).", "pydefect, finite-size charge corrections, 18 runs: 2 to 3 s each on 4 vCPUs (AMD EPYC), summing to 43 s.", "Its runs, timed or not, include those on the perfect crystal, and the semilocal search for the defect's structures."]}}